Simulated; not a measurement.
{"formula": "SrSn3Sb4", "space_group": "Pnma", "property": "pair of antisites", "of": {"defect": "Sb and Sn on each other's sites", "charge": 0}, "method": {"name": "r²SCAN+rVV10 supercell, relaxed in a fixed cell", "program": "dft", "known_error": "It wasn't checked against measurement; in our tests larger cells changed it by up to 0.52 eV, and may change it by more where the two atoms aren't neighbours or leave their sites."}, "notes": ["Two nearby atoms of unlike elements, from among Sb, Sn and Sr, were exchanged in a supercell of 96 atoms that repeats every 10.1 Å, and all atoms were relaxed in the fixed cell.", "An element's sites are numbered in the order in which the structure lists them.", "The values leave out spin–orbit coupling."], "caution": "The crystal's structure or ground state is in some doubt; see the notes after the results.", "structure": {"cell": {"a": 10.132, "b": 4.374, "c": 23.186}, "sites": [["Sr", "4c", 0.0601, 0.25, 0.1308], ["Sn", "4c", 0.2757, 0.25, 0.2501], ["Sn", "4c", 0.3501, 0.25, 0.0117], ["Sn", "4c", 0.46, 0.25, 0.8494], ["Sb", "4c", 0.0366, 0.25, 0.7675], ["Sb", "4c", 0.0712, 0.25, 0.9716], ["Sb", "4c", 0.203, 0.25, 0.5928], ["Sb", "4c", 0.2086, 0.25, 0.3735]], "relaxed_in": "r²SCAN+rVV10", "starting_structure": "a measured one from the Crystallography Open Database"}, "values": {"energy_to_exchange_two_nearby_atoms_eV": 0.03}, "ground_state": {"method": "r²SCAN+rVV10", "program": "dft", "energy_above_hull_meV_per_atom": 0, "magnetic_order": "none"}, "notes_on_the_results": {"notes": ["The cheapest pair is Sb2–Sn2 (2.97 Å), whose exchange takes 0.03 eV.", "The mean distance to the atoms that were nearest to each site goes from 2.95 to 2.94 Å with Sn on Sb2's site (3 Sb) and from 2.95 to 2.88 Å with Sb on Sn2's site (1 Sn and 2 Sb).", "A learned potential (PET-OMat) gave DFT its first guesses, and found no other low minimum by pushing the atoms around this pair, leaving aside any in which it goes back. Also relaxed: Sb4–Sn1 (2.94 Å), 0.18 eV higher; Sb2–Sn1 (5.80 Å), 0.32 eV higher; Sb2–Sn1 (6.60 Å), 0.33 eV higher; Sb1–Sn1 (2.93 Å), 0.45 eV higher; Sb4–Sn2 (4.50 Å), 0.50 eV higher; Sb3–Sn2 (2.94 Å), 0.52 eV higher; Sb4–Sn2 (3.92 Å), 0.55 eV higher; Sb4–Sn3 (2.83 Å), 0.65 eV higher; Sb2–Sn3 (4.85 Å), 0.72 eV higher; Sn2–Sr (4.03 Å), 0.74 eV higher; Sb3–Sn1 (4.26 Å), 0.80 eV higher; Sb1–Sn2 (6.43 Å), 0.83 eV higher; and 5 more. That comparison is only on the relaxation's coarser k-points. Further pairs were relaxed only with that potential, which puts Sn1–Sr (3.52 Å), Sn1–Sr (3.99 Å), Sb4–Sr (3.56 Å) and 7 more higher, though it can misrank them.", "The remaining notes are on the crystal's structure and ground state.", "The ground state's bands, in r²SCAN+rVV10, touch or overlap only slightly, and that functional can close a real gap."]}, "run_times": {"this_property": ["The learned potential PET-OMat, relaxations of a supercell with an antisite pair (96 atoms, 28 defect positions): 70 s on 16 vCPUs (Intel Xeon).", "r²SCAN+rVV10 relaxation in a fixed cell, 19 runs (96 atoms, 6 k-points): from 98 s (5 steps) to 2.7 min (4 steps) on 16 vCPUs (AMD EPYC), summing to 40 min.", "r²SCAN+rVV10 single point, 2 runs (32 atoms): 40 s (18 k-points) and 2.6 min (144 k-points) on 4 vCPUs (Intel Xeon 6975P-C).", "r²SCAN+rVV10 single point, 2 runs (96 atoms, 48 k-points): 6.4 to 6.7 min each on 16 vCPUs.", "Together these used 15 vCPU-hours.", "Its runs, timed or not, include those on the perfect crystal."]}}